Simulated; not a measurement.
{"formula": "LaCu3Se3", "space_group": "R-3", "property": "orbital make-up of the electronic states", "method": {"name": "r²SCAN, with Löwdin's projections of the states", "program": "our DFT code", "known_error": "In our tests on 61 crystals, our DFT code and VASP agreed within 0.05 eV on a centre and 1 point on a share nine times in ten, but another choice of orbitals often changes a share by 10 to 60% of itself, and typically moves a centre by 0.1 eV, or by 0.3 for an early metal's d and 0.7 for a metal's p."}, "notes": ["Our DFT code projects the states on free atoms' orbitals, made orthogonal by Löwdin's method, and our own script averages over energy, so counts and shares are approximate.", "A shell's centre is the mean energy of the middle 80% of its filled states, over all its element's atoms, and its marks are the means around their 10% and 90% points. Its count includes its share of the bonds, so a formally empty shell has one too.", "Energies are from the valence-band top, and states are counted down to −12 eV, or −17 for La 5d and Se 4p. A shell may have gaps between its marks, so its centre is a mean and needn't be a level. Weight in a distant band can pull a mark far out, and the centre too.", "The shares of the highest filled and the lowest empty state are means over any states that are degenerate with them. Those within 0.3 eV can differ, since a flatter band nearby can outweigh that state.", "The rest of the states lies in shells that aren't named, such as most elements' outer s, or in no orbital, as between the atoms. Most metals' empty p shells aren't projected on, so their neighbours' counts and shares take in part of that weight.", "The d shell of La is wide enough to take in part of the neighbours' states, so its weight in the filled states can be too high.", "The f shell of La is empty in the free atom, so its count is mixed in from other states, and its weight in the filled states depends much on the projection.", "r²SCAN puts the empty f levels of La too low, so their share of the lowest empty states can be too high.", "These states are calculated without spin–orbit coupling, which would split Se 4p.", "The remaining notes are on the crystal's structure and ground state.", "r²SCAN puts Cu's and Ag's filled d levels too high, so such a compound's gap is typically 0.6 to 1.1 eV too narrow, and can close."], "values": {"filled_shells": {"La 5d": {"electrons_per_atom": 2.0, "centre_eV": null, "lower_mark_eV": null, "upper_mark_eV": -0.8}, "La 4f": {"electrons_per_atom": 0.2, "centre_eV": -1.73, "lower_mark_eV": -4.4, "upper_mark_eV": -0.3}, "Cu 3d": {"electrons_per_atom": 9.8, "centre_eV": -2.17, "lower_mark_eV": -3.8, "upper_mark_eV": -1.0}, "Se 4p": {"electrons_per_atom": 4.8, "centre_eV": -3.7, "lower_mark_eV": -5.5, "upper_mark_eV": -0.8}}, "shares_within_0.3_eV_of_the_valence_band_top_percent": {"Se 4p": 46, "Cu 3d": 43, "La 4f": 5, "La 5d": 3, "the rest": 3}, "shares_within_0.3_eV_of_the_conduction_band_bottom_percent": {"La 5d": 63, "Se 4p": 9, "Cu 3d": 8, "La 4f": 8, "the rest": 12}, "shares_of_the_highest_filled_state_percent": {"Se 4p": 51, "Cu 3d": 40, "La 4f": 8, "the rest": 1}, "shares_of_the_lowest_empty_state_percent": {"La 5d": 73, "Se 4p": 8, "Cu 3d": 8, "La 4f": 3, "the rest": 9}}, "structure": {"cell": {"a": 7.06, "c": 20.625}, "sites": [["La", "6c", 0, 0, 0.1665], ["Cu", "18f", 0.0034, 0.3521, 0.6249], ["Se", "18f", 0.0011, 0.3233, 0.4123]], "relaxed_in": "r²SCAN", "starting_structure": "a calculated one from the Alexandria database"}, "ground_state": {"method": "r²SCAN", "program": "our DFT code", "energy_above_hull_meV_per_atom": 38, "magnetic_order": "none"}, "notes_on_the_results": {"notes": ["Part of La 5d lies far down, among the s bands, which pull its lower mark down to −10.9 eV, and can pull its centre too, which comes out at −3.60 eV, so neither is given as a value."]}, "run_times": {"this_property": ["Our DFT code, r²SCAN single point with density of states (14 atoms, 5×5×5 k-mesh, 10×10×10 k-mesh for the density of states): 33 s on 16 vCPUs (AMD EPYC)."]}}